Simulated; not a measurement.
{"formula": "Hf2Rh5As", "space_group": "Pbam", "property": "optical response and colour of a metal", "method": {"name": "r²SCAN", "program": "dft", "known_error": "In our tests on 21 metals, its reflectance near 633 nm missed the measured one by 4 percentage points in the median, but by 19 to 28 in copper, TiN and AuAl₂, and in an earlier test by 38 in VN."}, "notes": ["The spectrum is that of independent particles, without local fields or spin–orbit coupling. The free electrons' damping isn't calculated, but taken as 0.1 eV. The transitions between bands are smeared by 0.1 eV, and their lifetimes, which would smooth peaks and dips, are left out.", "A reflectance is a flat surface's at normal incidence, and the colour is that of its mirror reflection in daylight. They and ε are means over polarisations. The film is free-standing and has that mean ε, and the sunlight is AM1.5G. The sphere is far smaller than the wavelength, and a value for a range is a mean over photon energy."], "caution": "Some of these results are doubtful; see the notes after them.", "structure": {"cell": {"a": 5.573, "b": 10.812, "c": 4.021}, "sites": [["Hf", "4g", 0.1746, 0.1426, 0], ["Rh", "2b", 0, 0, 0.5], ["Rh", "4g", 0.1869, 0.3944, 0], ["Rh", "4h", 0.0684, 0.7429, 0.5], ["As", "2d", 0, 0.5, 0.5]], "relaxed_in": "r²SCAN", "starting_structure": "a guess, made by putting other elements into another crystal's structure, and relaxing or resizing it with learned potentials"}, "values": {"unscreened_plasma_energy_of_free_electrons_eV": null, "polarisation_of_plasmon_and_onset": "none, as they are those of the mean ε", "lowest_plasmon_eV": null, "interband_onset_eV": null, "reflectance_percent": {"450 nm": 52, "550 nm": 54, "633 nm": 54, "650 nm": 54}, "permittivity_at_633_nm": {"ε1": 12, "ε2": 26}, "interband_ε2": {"0.5 eV": 48, "0.75 eV": 40, "1 eV": 27, "1.25 eV": 31, "1.5 eV": 31, "2 eV": 26, "3 eV": 19, "5 eV": 15}, "colour_CIELAB": {"L*": 78, "a*": -1, "b*": 1, "C*": 2}, "sunlight_absorbed_by_an_opaque_piece_percent": 45, "daylight_through_a_10_nm_film_percent": 17, "width_of_hyperbolic_range_eV": 0.0, "absorption_of_a_small_sphere_in_water_um2_per_um3": {"400 to 700 nm": 9.2, "700 to 1350 nm": 3.1}, "mean_interband_ε2_from_800_to_2500_nm": 35}, "ground_state": {"method": "r²SCAN", "program": "dft", "energy_above_hull_meV_per_atom": 0, "magnetic_order": "none"}, "notes_on_the_results": {"notes": ["In this method it is a semimetal, whose few free carriers depend on how the Fermi level is smeared. Their plasma energy comes out about 0.9 eV (0.7 along a, 0.9 along b and 1.0 along c), which is too rough to count as a value, and the plasmon gets none either.", "Up to 8 eV, the mean ε₂ of the transitions between bands has local peaks of 51 at 0.6 eV and 33 at 1.4 eV. It is already over 1 at 0.3 eV, the lowest energy that is looked at, so no onset is given.", "At 633 nm, depending on the polarisation, it reflects 56% along a, 56% along b and 49% along c, a contrast of 8 points by the unrounded values.", "The absorption of a small sphere of it in water has no strong, clear peak between 0.5 and 5 eV, but rises to 36 μm² per μm³ by 5 eV. The sphere's plasmon needs ε₁ near −3.5 and a small ε₂.", "From 3.87 eV to 4.57 eV, ε₁ is negative for one polarisation and positive for another. But to count as hyperbolic it has to be larger in size than ε₂ in both, and no such range is 0.05 eV wide. Within that stretch it comes nearest at 4.04 eV, where ε is 3.0 + 16i along a, 3.7 + 17i along b and −5.6 + 21i along c.", "The remaining notes are on the crystal's structure and ground state.", "The ground state's bands, in r²SCAN, touch or overlap only slightly, and that functional can close a real gap."]}, "run_times": {"this_property": ["r²SCAN single point with independent-particle optics (16 atoms, 240 k-points, 120-point k-mesh for the optics, 298 bands, k·p interpolation between the k-points): 7.0 min on 4 vCPUs (Intel Xeon)."]}}